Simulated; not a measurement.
{"formula": "C16H24MgN2O8", "space_group": "P-1", "property": "Bader charges", "method": {"name": "r²SCAN+rVV10, with Bader's analysis of the density", "program": "our DFT code", "known_error": "In our tests on over 100 crystals, our DFT code's and VASP's mean charges of an element differed by 0.01 e in the median, and by about 0.3 e at most, in perchlorates, where our DFT code's match a calculation with all the electrons."}, "notes": ["Sites are numbered by element in the order of the structure's list, and are given only where an element's atoms differ by 0.05 e or more.", "A Bader charge is not an oxidation state: in a salt it's usually smaller, and in an alloy it also counts how the atoms share the space.", "Our own script averages the atoms' charges, and gives any maximum of the density on a bond between two like atoms of a non-metal or metalloid to those atoms.", "The remaining notes are on the crystal's structure and ground state.", "In a crystal of molecules, the gap in r²SCAN+rVV10 was typically 35 to 45% narrower than by G₀W₀ in our tests."], "values": {"mean_charges_e": {"N": -1.32, "H": 0.15, "Mg": 1.77, "C": 0.47, "O": -1.27}, "charges_of_unlike_sites_e": {"H1": 0.62, "H2": 0.64, "H3": 0.06, "H4": 0.02, "H5": 0.08, "H6": 0.03, "H7": 0.03, "H8": 0.01, "H9": 0.03, "H10": 0.12, "H11": 0.04, "H12": 0.09, "C1": 0.54, "C2": 0.49, "C3": 0.55, "C4": 0.48, "C5": -0.02, "C6": 1.75, "C7": -0.02, "C8": -0.03, "O1": -1.25, "O2": -1.25, "O3": -1.33, "O4": -1.26}, "mean_basin_volumes_Å3": {"N": 15.0, "H": 5.8, "Mg": 4.6, "C": 9.2, "O": 15.8}}, "structure": {"cell": {"a": 7.46, "b": 7.704, "c": 9.172, "alpha": 83.21, "beta": 74.61, "gamma": 61.66}, "sites": [["N", "2i", 0.1054, 0.1979, 0.5747], ["H", "2i", 0.0465, 0.8517, 0.2732], ["H", "2i", 0.0933, 0.7052, 0.8563], ["H", "2i", 0.0777, 0.4274, 0.6897], ["H", "2i", 0.1616, 0.3916, 0.0915], ["H", "2i", 0.1573, -0.0286, 0.443], ["H", "2i", 0.31, 0.1322, 0.0556], ["H", "2i", 0.2425, 0.2998, 0.9051], ["H", "2i", 0.3214, 0.5632, 0.1515], ["H", "2i", 0.4031, 0.6732, 0.2629], ["H", "2i", 0.3768, 0.4553, 0.5129], ["H", "2i", 0.447, 0.7072, 0.0632], ["H", "2i", 0.4587, -0.0166, 0.2525], ["Mg", "1a", 0, 0, 0], ["C", "2i", 0.1661, 0.3309, 0.5912], ["C", "2i", 0.1884, 0.2706, 0.0236], ["C", "2i", 0.208, 0.079, 0.4535], ["C", "2i", 0.3388, 0.6936, 0.1644], ["C", "2i", 0.3332, 0.347, 0.4915], ["C", "2i", 0.3616, 0.7856, 0.7389], ["C", "2i", 0.376, 0.0851, 0.3474], ["C", "2i", 0.4434, 0.2188, 0.3676], ["O", "2i", -0.0007, 0.2592, 0.0396], ["O", "2i", 0.1436, 0.8685, 0.1795], ["O", "2i", 0.2828, 0.9008, 0.8517], ["O", "2i", 0.29, 0.6802, 0.708]], "relaxed_in": "r²SCAN+rVV10", "starting_structure": "a measured one from the Crystallography Open Database"}, "ground_state": {"method": "r²SCAN+rVV10", "program": "our DFT code", "energy_above_hull_meV_per_atom": 176, "magnetic_order": "none"}, "notes_on_the_results": {"notes": ["The remaining notes are on the crystal's structure and ground state.", "Its volume ends 9% smaller than in the measured structure from which it began. The calculation leaves out thermal and zero-point expansion."]}, "run_times": {"this_property": ["Our DFT code, r²SCAN+rVV10 single point with Bader charges (51 atoms, 100 k-points): 31 s on 16 vCPUs (AMD EPYC)."]}}